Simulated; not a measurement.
{"series": "Core levels of the products of the adsorption of the hydrides of C, N, O and F on aminated monoclinic HfO₂(001), with 3.8 bridging NH₂ and 3.8 bridging OH per nm²", "what_changes": "the element", "about": "These values are gathered from the members' own records, and the series may have further members that aren't given here. A pair of members is compared in the methods that have both. The methods disagree on it if two put it in opposite orders, each by more than any stated margin, and it's otherwise too close to tell if one is within that margin. Signs are counted likewise. A percentage is null where the mean size is within the margin. Agreement between methods doesn't show that they're right.", "quantities": [{"quantity": "shift of the named atom's line from the free molecule's, in eV", "methods_and_checks": ["Plane-wave PAW DFT in VASP 6.6.1, as the difference of total energies with and without a core hole, corrected on a surface for the hole's periodic images. Each functional takes the same structure, which r²SCAN+rVV10 in our DFT code relaxed, mostly from a learned potential's proposal. Each element's binding energies are tied to one measured line, so the functionals' agreement on their size shows little, and it's their changes between members that test them. The runs have a frozen core, and on our test molecules r²SCAN's 2p shifts of Al, Si, P and S were on average 6 to 7% larger than all-electron PySCF's, by up to 0.6 eV, and some metals' were off by as large a share or more. A small shift whose initial- and final-state parts nearly cancel can be off by a larger one. A member with unlike atoms of an element gives the sort that its note names. Unless the quantity names an element, that atom can be of another element from one member to the next, as the one that binds comes first. Outside metals each face has its own zero, its vacuum level, so a change of binding energy between faces includes that of their potentials, and spectra wouldn't show it as it stands. Members can differ in their site and coverage, and their own records have the known errors."], "members": [{"member": "H2O", "note": "1s of O in OH, bonded to H, and to 2 Hf of the surface; counted from free H2O's O bonded to 2 H; its sort is unchecked against measurements", "r²SCAN": -4.0, "HSE06": -4.02, "PBEsol": -3.99}, {"member": "HF", "note": "1s of F, bonded to 2 Hf of the surface; counted from free HF's F bonded to H; its sort is unchecked against measurements", "r²SCAN": -4.99, "HSE06": -5.06, "PBEsol": -5.02}], "agreement": {"margin": 0.1, "all methods": {"on_each_member's_sign": {"agree": 2, "disagree": 0}, "on_each_pair's_order": {"agree": 1, "disagree": 0}}, "HSE06 against r²SCAN": {"on_each_member's_sign": {"agree": 2, "disagree": 0}, "on_each_pair's_order": {"agree": 1, "disagree": 0}, "mean_difference": -0.045, "mean_absolute_difference_as_percent_of_the_mean_size": 1.0, "mean_absolute_difference_in_changes_between_members_as_percent_of_their_mean_size": 5.1}, "PBEsol against r²SCAN": {"on_each_member's_sign": {"agree": 2, "disagree": 0}, "on_each_pair's_order": {"agree": 1, "disagree": 0}, "mean_difference": -0.01, "mean_absolute_difference_as_percent_of_the_mean_size": 0.4, "mean_absolute_difference_in_changes_between_members_as_percent_of_their_mean_size": 4.0}}}, {"quantity": "shift from the substrate's own line, of a surface atom that the species has changed, in eV", "methods_and_checks": ["Plane-wave PAW DFT in VASP 6.6.1, as the difference of total energies with and without a core hole, corrected on a surface for the hole's periodic images. Each functional takes the same structure, which r²SCAN+rVV10 in our DFT code relaxed, mostly from a learned potential's proposal. Each element's binding energies are tied to one measured line, so the functionals' agreement on their size shows little, and it's their changes between members that test them. The runs have a frozen core, and on our test molecules r²SCAN's 2p shifts of Al, Si, P and S were on average 6 to 7% larger than all-electron PySCF's, by up to 0.6 eV, and some metals' were off by as large a share or more. A small shift whose initial- and final-state parts nearly cancel can be off by a larger one. A member with unlike atoms of an element gives the sort that its note names. Unless the quantity names an element, that atom can be of another element from one member to the next, as the one that binds comes first. Outside metals each face has its own zero, its vacuum level, so a change of binding energy between faces includes that of their potentials, and spectra wouldn't show it as it stands. Members can differ in their site and coverage, and their own records have the known errors."], "members": [{"member": "H2O", "note": "4f7/2 of surface Hf bonded to 5 O and N, and to O of the species; its sort is unchecked against measurements", "r²SCAN": -0.03, "HSE06": -0.03, "PBEsol": -0.03}, {"member": "HF", "note": "4f7/2 of surface Hf bonded to 5 O and N, and to F of the species; its sort is unchecked against measurements", "r²SCAN": 0.08, "HSE06": 0.08, "PBEsol": 0.08}], "agreement": {"margin": 0.1, "all methods": {"on_each_member's_sign": {"agree": 0, "disagree": 0, "too_close_to_tell": 2}, "on_each_pair's_order": {"agree": 1, "disagree": 0}}, "HSE06 against r²SCAN": {"on_each_member's_sign": {"agree": 0, "disagree": 0, "too_close_to_tell": 2}, "on_each_pair's_order": {"agree": 1, "disagree": 0}, "mean_difference": 0.0, "mean_absolute_difference_as_percent_of_the_mean_size": null, "mean_absolute_difference_in_changes_between_members_as_percent_of_their_mean_size": 0.0}, "PBEsol against r²SCAN": {"on_each_member's_sign": {"agree": 0, "disagree": 0, "too_close_to_tell": 2}, "on_each_pair's_order": {"agree": 1, "disagree": 0}, "mean_difference": 0.0, "mean_absolute_difference_as_percent_of_the_mean_size": null, "mean_absolute_difference_in_changes_between_members_as_percent_of_their_mean_size": 0.0}}}]}